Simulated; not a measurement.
{"material": "amorphous Sc₀.₅Zr₀.₅O₁.₅N₀.₁₇ on GaN", "family": "amorphous insulators on GaN and silicon carbide", "design": {"channel": "GaN", "host": "Sc", "guest": "Zr", "share": 0.5, "nitrogen": 0.1}, "what": "band alignment of amorphous Sc₀.₅Zr₀.₅O₁.₅N₀.₁₇ on GaN(0001)", "method": "The line-up is the mean of 10 stacks in r²SCAN, and the insulator's edges are the median of 6 vibrating cells in dielectric-dependent PBE0. All were quenched with the learned potential PET-MAD. The channel's edges are HSE06's, with spin–orbit coupling. The code is our DFT code, but for the channel's lattice and spin–orbit shift and the permittivity, which are VASP's. The interfaces are abrupt, with no interlayer. A stack has a gap if r²SCAN gives it over 0.3 eV at its one k-point. The others are averaged in, and the barriers are unsound if they are the majority. The optical permittivity is from r²SCAN in VASP.", "check_against_measurements": {"summary": "Barriers for holes were compared with 18 photoemission values from three groups, mostly of simple oxides on GaN. A change of insulator within one group's values was 0.63 eV off, against 1.03 eV for predicting no change, but among the metal oxides alone it was hardly better than predicting no change. Barriers for electrons failed the same check (1.6 eV off, no better than no change), and oxynitrides, the interface's own dipole and the other properties are unchecked.", "properties": {"barrier for holes": {"bar": "missed, with an error in a change of 0.63 eV, where 0.5 was allowed and predicting no change gives 1.03", "least_change_taken_as_resolved": "0.65 eV"}}, "failed": {"barrier for electrons": "an error in a change of 1.63 eV, against a bar of 0.50 and 1.60 for predicting no change"}}, "known_limit": "Against 12 measured cases on GaN and SiC, ten of this method's conduction edges were within about 0.8 eV, as often high as low. MgO's was about 3 eV too low, and that of an oxide of Al and Ti 1.5 eV too high. So a change in the barrier for electrons between insulators was no better than predicting none.", "caveats": ["By our own rule, a cell is partly crystallised if its cations' strongest Bragg peak is over half a perfect crystal's. Glassy ones have 0.15 to 0.4 of it, and some lie between.", "The hybrid's gaps of these glasses can miss those of real films by about 2 eV either way. Silica's is 9.9 eV against a measured 8.9 (Afanas'ev and Stesmans, 2000), and MgO's barriers on GaN are 2.3 eV for holes and 0.1 for electrons, against a measured 1.2 and 2.8 (Supardan and colleagues, 2019)."], "against_photoemission": "This very pair wasn't compared. In the check's ZrO₂ on GaN, the insulator's conduction edge over the channel's valence edge is 0.32 eV below one group's measured value, and the barrier for holes is 0.75 eV above one group's measured value. Nitrogen moves the valence edge, and this design may miss by another amount.", "percent_of_stacks_with_a_gap": 100.0, "channel_gap_ev": 3.154, "values": {"electron_barrier_ev": 1.082, "hole_barrier_ev": 0.571, "insulator_gap_ev": 4.807, "density_g_cm3": 4.468, "optical_permittivity": 4.627}, "standard_errors_of_sampling": {"electron_barrier_ev": 0.13, "hole_barrier_ev": 0.156, "insulator_gap_ev": 0.132, "density_g_cm3": 0.043, "optical_permittivity": 0.052}, "partly_crystallised_but_counted_with_the_rest": {"stacks": "1 of 10", "cells_of_the_glass": "0 of 6"}, "definitions": "The barrier for holes is the channel's valence edge less the insulator's, and that for electrons is the insulator's conduction edge less the channel's. By our own rule, the glass's valence edge passes over one filled level for every 20 anions, which in oxides usually puts it 0.2 to 0.7 eV under the highest, and with nitrogen can put it further. Its conduction edge passes over up to as many empty levels that are spread over fewer than ten atoms.", "run_times": ["r²SCAN and HSE06 on the channel's crystal in our DFT code (4 atoms): 11 s on 16 vCPUs (Intel Xeon).", "melt, quench and vibrations of the glass with PET-MAD, 6 runs (101 atoms): 1,483 to 1,825 s each on 4 vCPUs (AMD EPYC, Intel Xeon).", "r²SCAN relaxation of the glass in our DFT code, 6 runs (101 atoms): 149 to 513 s each on 16 vCPUs (AMD EPYC, Intel Xeon).", "levels of the glass in our DFT code, once with HSE06 and twice with dielectric-dependent PBE0, 6 runs (101 atoms): 210 to 530 s each on 16 vCPUs (AMD EPYC, Intel Xeon).", "melt and quench of the insulator on the channel with PET-MAD, 10 runs (283 atoms): 1,057 to 1,893 s each on 16 vCPUs (AMD EPYC, Intel Xeon).", "r²SCAN relaxation of the stack in our DFT code, 10 runs (373 atoms): 391 to 630 s each on 16 vCPUs (AMD EPYC, Intel Xeon)."]}